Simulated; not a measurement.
{"formula": "RbAgCoBr4", "space_group": "P2_1/m", "property": "relaxed structure and formation energy", "method": {"name": "r²SCAN+U+rVV10 (U = 2.3 eV on Co)", "program": "dft", "known_error": "On oxides and halides with a U in our tests, it missed measured formation enthalpies by 0.03 eV per atom and volumes by 2% on average. Its competing phases and elements may have used any of our builds. Put on one zero, their energies agreed within 0.13 meV per atom in nine of ten, but about one magnetic run in fifty ended in another state."}, "notes": ["A learned potential took the relaxation's first steps, and DFT finished it. No distortion of lower symmetry was looked for, except any that an order of spins or orbitals brings, so the crystal may be unstable against one.", "The hull is built from a list of measured and predicted phases of these elements, in the same method. Most of those were relaxed by a learned potential and then loosely by DFT, which in a few left the potential's cell as it was.", "The energies of the metals with a U, and of O₂, F₂ and Cl₂, each have a shift that is fitted to measured formation enthalpies.", "A label such as Br1 counts that element's sites, in the structure's order.", "The formation energy is relative to bcc Rb, fcc Ag, Co's fitted energy and solid Br₂.", "Our list of phases has no other structure of this formula, so none was compared.", "Its gap is called direct or indirect in the zone of the magnetic cell, which is twice as large as the crystal's primitive cell and folds its bands.", "In our tests on five chlorides and bromides, the gap in r²SCAN with a U was up to 1.5 eV too narrow.", "r²SCAN+U+rVV10 can choose the wrong magnetic order, or give one to a crystal that really has none."], "caution": "Some of these results are doubtful; see the notes after them.", "structure": {"cell": {"a": 6.38, "b": 7.408, "c": 9.278, "beta": 107.21}, "sites": [["Rb", "2e", 0.2483, 0.25, 0.4295], ["Ag", "2e", 0.3342, 0.25, 0.9747], ["Co", "2e", 0.6974, 0.25, 0.817], ["Br", "2e", 0.842, 0.25, 0.6056], ["Br", "2e", 0.9701, 0.25, 0.0582], ["Br", "4f", 0.4425, -0.0018, 0.7815]], "relaxed_in": "r²SCAN+U+rVV10 (U = 2.3 eV on Co)", "before_relaxation": {"source": "a calculated one from the Alexandria database", "space_group": "P2_1/m", "cell": {"a": 6.499, "b": 7.744, "c": 9.494, "beta": 106.3}, "sites": [["Rb", "2e", 0.2335, 0.25, 0.4181], ["Ag", "2e", 0.3558, 0.25, 0.9834], ["Co", "2e", 0.6908, 0.25, 0.8093], ["Br", "2e", 0.8163, 0.25, 0.5949], ["Br", "2e", 0.9696, 0.25, 0.0344], ["Br", "4f", 0.4513, 0.0054, 0.7868]]}}, "values": {"formation_energy_eV_per_atom": -0.971, "energy_above_hull_meV_per_atom": 28, "band_gap_eV": 2.54, "gap_is_direct": true, "least_direct_gap_eV": 2.54, "density_g_per_cm3": 4.53, "volume_Å3_per_atom": 29.92, "magnetic_order": "antiferromagnetic", "kind_of_order_is_decided_in_this_method": true, "net_moment_μB_per_formula_unit": 0.0, "dimensions_of_bonding": 3, "is_polar": false, "nearest_neighbours_Å": {"Co–Br": 2.39, "Ag–Br": 2.66, "Rb–Br": 3.38}, "neighbours": {"Rb": "9 Br at 3.38 to 3.75 Å", "Ag": "5 Br (1 at 2.66, 2 at 2.81 and 2 at 2.94 Å) and 1 Co at 3.08 Å", "Co": "4 Br (1 at 2.39, 1 at 2.40 and 2 at 2.43 Å) and 1 Ag at 3.08 Å [CoBr₄ tetrahedron, angles 100 to 115°]", "Br1": "1 Co at 2.40 Å and 4 Rb (1 at 3.45, 1 at 3.65 and 2 at 3.75 Å)", "Br2": "1 Co at 2.39 Å, 1 Ag at 2.66 Å (Co–Br–Ag 101°) and 1 Rb at 3.38 Å", "Br3": "1 Co at 2.43 Å, 2 Ag at 2.81 and 2.94 Å and 2 Rb at 3.64 and 3.66 Å"}, "shortest_distances_of_other_pairs_Å": {"Rb–Co": 3.88}, "lowest_mixture_of_other_formulas": [{"formula": "Rb2CoBr4", "space_group": "P2_1/m", "share_of_atoms": 0.5, "formation_energy_eV_per_atom": -1.459, "structure_is_by_analogy": true}, {"formula": "AgBr", "space_group": "Fm-3m", "share_of_atoms": 0.286, "formation_energy_eV_per_atom": -0.436, "structure_is_from": "the Materials Project"}, {"formula": "CoBr2", "space_group": "P-3m1", "share_of_atoms": 0.214, "formation_energy_eV_per_atom": -0.68}], "energy_above_that_mixture_meV_per_atom": 28}, "notes_on_the_results": {"notes": ["Through its 5 Br, Ag shares edges with 2 Ag and 1 Co, and corners with 3 Co. Through its 4 Br, Co shares an edge with 1 Ag, and corners with 3 Ag. That count leaves out Rb.", "Occupations of the d shells' natural orbitals, out of 1 for each spin, with U = 2.3 eV on Co: Co, majority 1.00 × 5 and minority 0.99 × 2, 0.13, 0.12, 0.11.", "The electrons with a U may settle in several states, and this is the lowest that a search found in this cell."]}, "run_times": {"relaxation_and_ground_state": ["The learned potential PET-OMat, first guess at the structure, which DFT may not use (14 atoms): 8 s on 4 vCPUs (Intel Xeon).", "r²SCAN+U+rVV10 single point, 8 runs (14 atoms, 24 k-points): from 20 s (light settings) to 48 s (spin-polarised, light settings) on 4 vCPUs (Intel Xeon), summing to 5.0 min.", "r²SCAN+U+rVV10 single point, 12 runs (spin-polarised): from 7 s (28 atoms, 12 k-points, light settings) to 55 s (28 atoms, 45 k-points) on 16 vCPUs, summing to 4.2 min.", "r²SCAN+U+rVV10 search for the lowest filling of the orbitals (14 atoms, 6 k-points, spin-polarised, light settings): 3.4 min on 4 vCPUs (Intel Xeon).", "r²SCAN+U+rVV10 search for the lowest filling of the orbitals (28 atoms, 5 k-points, spin-polarised, light settings): 26 s on 16 vCPUs (Intel Xeon).", "r²SCAN+U+rVV10 relaxation (14 atoms, 24 k-points, spin-polarised, 7 steps): 21 s on 16 vCPUs (Intel Xeon).", "r²SCAN+U+rVV10 single point with band energies, 3 runs (28 atoms, 45 k-points, spin-polarised): from 57 s (bands at 15 k-points) to 2.0 min (bands at 96 k-points) on 16 vCPUs (Intel Xeon), summing to 4.9 min.", "Together these used 3.2 vCPU-hours."]}}